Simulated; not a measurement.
{"material": "Sb(0001) on CoSi(001) (FeSi structure)", "family": "metal films on silicides and a germanide", "design": {"metal": "Sb(0001)", "substrate": "CoSi(001)"}, "interface": "Sb(0001) on CoSi(001) (FeSi structure)", "metal_structure": "α-arsenic", "model": "A clean film on a clean face, at 0 K. It is strained to a common cell with at least six of its atoms to a layer, and never to a smaller one or a multiple of that, even where the two lattices match, so it usually meets the face at many different sites. The work of adhesion is the work to part them, or twice the metal's surface energy if that is less. The contact angle follows from it by the Young–Dupré equation.", "method": "r²SCAN+rVV10 with PAW at 450 eV, in the DFT code. The learned potential PET-MAD searched for the face's reconstruction and the film's placing, and DFT relaxed the lowest that it found, with the ceramic's lower half held and the film's outer layers rigid. There is no dipole correction. Each material's crystal and surface energy, and an insulator's band edges, were calculated once beforehand, and aren't among this design's timed runs.", "check_against_measurements": {"summary": "No measurement of wetting was found for these crystals, so the values are unchecked. On insulating oxides and halides, the same method's changes were 0.73 J/m² off, against 0.84 for predicting none.", "properties": {}}, "work_of_adhesion_J_per_m2": 0.6, "work_to_part_J_per_m2": 1.11, "work_to_part_before_sides_relax_J_per_m2": 1.39, "work_to_part_by_PET_MAD_J_per_m2": 0.79, "contact_angle_degrees": 0, "metal_surface_energy_J_per_m2": 0.3, "ceramic_surface_energy_mean_of_both_faces_J_per_m2": 2.4, "first_layer_above_highest_ceramic_atom_angstrom": 2.3, "first_layer_to_nearest_ceramic_atom": {"Sb–Co": {"least_angstrom": 2.45, "mean_angstrom": 2.69}, "Sb–Si": {"least_angstrom": 2.86, "mean_angstrom": 3.04}}, "in_the_top_angstrom_of_a_cell_of_the_bare_face": "2 Si and 2 Co", "area_angstrom2": 95.7, "film_principal_strains": [0.0111, -0.0271], "angle_as_laid_between_film_shortest_in_plane_bond_and_face_shortest_repeat_degrees": 0.0, "k_mesh": [6, 1, 1], "crystals": ["CoSi is indexed in P213, with a = 4.376 Å, as DFT relaxed it. It started from the Crystallography Open Database's entry 1010036, which PET-MAD relaxed first.", "Sb is indexed in R-3m, with a = 4.328 Å, c = 11.344 Å, as DFT relaxed it. It started from the Crystallography Open Database's entry 9009655, which PET-MAD relaxed first."], "structure_relaxed_by_PET_MAD": {"cell_angstrom": [[4.376, 0.0, 0.0], [0.0, 21.878, 0.0], [0.0, 0.0, 30.069]], "elements": ["Co", "Co", "Co", "Co", "Co", "Si", "Si", "Si", "Si", "Si", "Si", "Si", "Si", "Si", "Si", "Co", "Co", "Co", "Co", "Co", "Co", "Co", "Co", "Co", "Co", "Si", "Si", "Si", "Si", "Si", "Si", "Si", "Si", "Si", "Si", "Co", "Co", "Co", "Co", "Co", "Co", "Co", "Co", "Co", "Co", "Si", "Si", "Si", "Si", "Si", "Si", "Si", "Si", "Si", "Si", "Co", "Co", "Co", "Co", "Co", "Co", "Co", "Co", "Co", "Co", "Si", "Si", "Si", "Si", "Si", "Si", "Si", "Si", "Si", "Si", "Co", "Co", "Co", "Co", "Co", "Sb", "Sb", "Sb", "Sb", "Sb", "Sb", "Sb", "Sb", "Sb", "Sb", "Sb", "Sb", "Sb", "Sb", "Sb", "Sb", "Sb", "Sb", "Sb", "Sb", "Sb", "Sb", "Sb", "Sb", "Sb", "Sb", "Sb", "Sb", "Sb", "Sb", "Sb", "Sb", "Sb", "Sb", "Sb", "Sb"], "positions_angstrom": [[3.882, 2.608, 5.547], [3.882, 6.984, 5.547], [3.882, 11.359, 5.547], [3.882, 15.735, 5.547], [3.882, 20.111, 5.547], [1.685, 1.8, 5.5], [1.685, 6.176, 5.5], [1.685, 10.552, 5.5], [1.685, 14.927, 5.5], [1.685, 19.303, 5.5], [3.946, 0.416, 6.126], [3.946, 4.792, 6.126], [3.946, 9.167, 6.126], [3.946, 13.543, 6.126], [3.946, 17.918, 6.126], [1.721, 3.952, 6.346], [1.721, 8.328, 6.346], [1.721, 12.703, 6.346], [1.721, 17.079, 6.346], [1.721, 21.454, 6.346], [2.627, 1.715, 7.622], [2.627, 6.091, 7.622], [2.627, 10.467, 7.622], [2.627, 14.842, 7.622], [2.627, 19.218, 7.622], [0.401, 2.591, 7.635], [0.401, 6.967, 7.635], [0.401, 11.342, 7.635], [0.401, 15.718, 7.635], [0.401, 20.094, 7.635], [2.598, 3.966, 8.458], [2.598, 8.342, 8.458], [2.598, 12.717, 8.458], [2.598, 17.093, 8.458], [2.598, 21.468, 8.458], [0.456, 0.456, 8.503], [0.456, 4.831, 8.503], [0.456, 9.207, 8.503], [0.456, 13.583, 8.503], [0.456, 17.958, 8.503], [3.899, 2.654, 9.784], [3.917, 7.024, 9.772], [3.917, 11.409, 9.757], [3.92, 15.774, 9.76], [3.916, 20.154, 9.758], [1.755, 1.775, 9.854], [1.77, 6.138, 9.845], [1.776, 10.525, 9.832], [1.772, 14.897, 9.826], [1.776, 19.267, 9.826], [3.967, 0.4, 10.669], [3.958, 4.773, 10.685], [4.008, 9.167, 10.648], [3.971, 13.527, 10.651], [4.005, 17.899, 10.642], [1.696, 3.889, 10.732], [1.754, 8.276, 10.669], [1.713, 12.651, 10.67], [1.749, 17.011, 10.67], [1.708, 21.39, 10.663], [2.637, 1.711, 11.958], [2.646, 6.123, 11.943], [2.693, 10.503, 11.917], [2.664, 14.857, 11.918], [2.68, 19.219, 11.911], [0.387, 2.576, 12.241], [0.441, 6.986, 12.15], [0.433, 11.357, 12.16], [0.448, 15.692, 12.154], [0.449, 20.037, 12.137], [2.616, 3.965, 12.878], [2.77, 8.33, 12.77], [2.648, 12.712, 12.783], [2.772, 17.062, 12.77], [2.643, 21.418, 12.765], [0.472, 0.317, 12.881], [0.422, 4.838, 12.897], [0.598, 9.198, 12.812], [0.478, 13.53, 12.851], [0.574, 17.868, 12.822], [4.39, 5.832, 15.204], [5.892, 9.722, 15.1], [4.323, 13.601, 15.262], [5.717, 17.526, 15.185], [4.509, 21.293, 15.204], [6.486, 24.508, 15.445], [3.791, 8.421, 16.553], [6.466, 12.25, 16.693], [3.627, 16.114, 16.631], [6.629, 19.897, 16.607], [4.273, 23.44, 17.072], [6.559, 5.026, 16.965], [4.18, 3.941, 19.278], [6.368, 7.587, 19.278], [4.18, 11.234, 19.278], [6.368, 14.88, 19.278], [4.18, 18.526, 19.278], [6.368, 22.173, 19.278], [4.18, 6.372, 20.788], [6.368, 10.018, 20.788], [4.18, 13.665, 20.788], [6.368, 17.311, 20.788], [4.18, 20.957, 20.788], [6.368, 24.604, 20.788], [4.18, 8.803, 23.059], [6.368, 12.449, 23.059], [4.18, 16.096, 23.059], [6.368, 19.742, 23.059], [4.18, 23.388, 23.059], [6.368, 5.156, 23.059], [4.18, 3.941, 24.569], [6.368, 7.587, 24.569], [4.18, 11.234, 24.569], [6.368, 14.88, 24.569], [4.18, 18.526, 24.569], [6.368, 22.173, 24.569]]}, "structure_relaxed_by_DFT": {"cell_angstrom": [[4.376, 0.0, 0.0], [0.0, 21.878, 0.0], [0.0, 0.0, 30.069]], "elements": ["Co", "Co", "Co", "Co", "Co", "Si", "Si", "Si", "Si", "Si", "Si", "Si", "Si", "Si", "Si", "Co", "Co", "Co", "Co", "Co", "Co", "Co", "Co", "Co", "Co", "Si", "Si", "Si", "Si", "Si", "Si", "Si", "Si", "Si", "Si", "Co", "Co", "Co", "Co", "Co", "Co", "Co", "Co", "Co", "Co", "Si", "Si", "Si", "Si", "Si", "Si", "Si", "Si", "Si", "Si", "Co", "Co", "Co", "Co", "Co", "Co", "Co", "Co", "Co", "Co", "Si", "Si", "Si", "Si", "Si", "Si", "Si", "Si", "Si", "Si", "Co", "Co", "Co", "Co", "Co", "Sb", "Sb", "Sb", "Sb", "Sb", "Sb", "Sb", "Sb", "Sb", "Sb", "Sb", "Sb", "Sb", "Sb", "Sb", "Sb", "Sb", "Sb", "Sb", "Sb", "Sb", "Sb", "Sb", "Sb", "Sb", "Sb", "Sb", "Sb", "Sb", "Sb", "Sb", "Sb", "Sb", "Sb", "Sb", "Sb"], "positions_angstrom": [[3.882, 2.608, 5.547], [3.882, 6.984, 5.547], [3.882, 11.359, 5.547], [3.882, 15.735, 5.547], [3.882, 20.111, 5.547], [1.685, 1.8, 5.5], [1.685, 6.176, 5.5], [1.685, 10.552, 5.5], [1.685, 14.927, 5.5], [1.685, 19.303, 5.5], [3.946, 0.416, 6.126], [3.946, 4.792, 6.126], [3.946, 9.167, 6.126], [3.946, 13.543, 6.126], [3.946, 17.918, 6.126], [1.721, 3.952, 6.346], [1.721, 8.328, 6.346], [1.721, 12.703, 6.346], [1.721, 17.079, 6.346], [1.721, 21.454, 6.346], [2.627, 1.715, 7.622], [2.627, 6.091, 7.622], [2.627, 10.467, 7.622], [2.627, 14.842, 7.622], [2.627, 19.218, 7.622], [0.401, 2.591, 7.635], [0.401, 6.967, 7.635], [0.401, 11.342, 7.635], [0.401, 15.718, 7.635], [0.401, 20.094, 7.635], [2.598, 3.966, 8.458], [2.598, 8.342, 8.458], [2.598, 12.717, 8.458], [2.598, 17.093, 8.458], [2.598, 21.468, 8.458], [0.456, 0.456, 8.503], [0.456, 4.831, 8.503], [0.456, 9.207, 8.503], [0.456, 13.583, 8.503], [0.456, 17.958, 8.503], [3.904, 2.651, 9.803], [3.921, 7.018, 9.797], [3.926, 11.401, 9.783], [3.925, 15.77, 9.786], [3.921, 20.146, 9.783], [1.749, 1.782, 9.856], [1.768, 6.137, 9.857], [1.777, 10.526, 9.842], [1.771, 14.902, 9.834], [1.773, 19.273, 9.836], [3.958, 0.402, 10.664], [3.952, 4.769, 10.69], [4.004, 9.167, 10.646], [3.966, 13.528, 10.646], [4.006, 17.904, 10.642], [1.696, 3.899, 10.735], [1.762, 8.286, 10.685], [1.716, 12.664, 10.675], [1.761, 17.024, 10.686], [1.702, 21.408, 10.668], [2.626, 1.711, 11.957], [2.647, 6.121, 11.968], [2.689, 10.504, 11.944], [2.664, 14.853, 11.935], [2.671, 19.222, 11.929], [0.38, 2.569, 12.231], [0.441, 6.969, 12.144], [0.437, 11.344, 12.148], [0.452, 15.673, 12.144], [0.443, 20.031, 12.137], [2.618, 3.952, 12.875], [2.776, 8.324, 12.762], [2.657, 12.703, 12.768], [2.798, 17.052, 12.756], [2.64, 21.415, 12.744], [0.472, 0.307, 12.888], [0.424, 4.822, 12.919], [0.602, 9.184, 12.815], [0.488, 13.511, 12.852], [0.597, 17.853, 12.814], [4.356, 5.898, 15.19], [5.971, 9.736, 15.074], [4.385, 13.656, 15.248], [5.725, 17.575, 15.17], [4.552, 21.31, 15.209], [6.453, 24.56, 15.4], [3.867, 8.495, 16.572], [6.535, 12.258, 16.612], [3.637, 16.171, 16.62], [6.681, 19.941, 16.597], [4.26, 23.494, 17.023], [6.534, 5.071, 16.938], [4.186, 3.942, 19.229], [6.374, 7.589, 19.229], [4.186, 11.235, 19.229], [6.374, 14.882, 19.229], [4.186, 18.528, 19.229], [6.374, 22.174, 19.229], [4.186, 6.373, 20.739], [6.374, 10.02, 20.739], [4.186, 13.666, 20.739], [6.374, 17.313, 20.739], [4.186, 20.959, 20.739], [6.374, 24.605, 20.739], [4.186, 8.804, 23.01], [6.374, 12.451, 23.01], [4.186, 16.097, 23.01], [6.374, 19.744, 23.01], [4.186, 23.39, 23.01], [6.374, 5.158, 23.01], [4.186, 3.942, 24.521], [6.374, 7.589, 24.521], [4.186, 11.235, 24.521], [6.374, 14.882, 24.521], [4.186, 18.528, 24.521], [6.374, 22.174, 24.521]]}, "work_of_adhesion_is_capped": "The calculated work to part is larger than the metal's own work of cohesion, so the work of adhesion is the latter. The work to part is the interface's, and a margin of under about 0.1 J/m² doesn't settle which would break first.", "run_times": ["search of a film's placings with PET-MAD (116 atoms): 96 s on 16 vCPUs (AMD EPYC).", "r²SCAN+rVV10 relaxation of a slab, 5 runs (36 to 116 atoms): 65 to 189 s each on 16 vCPUs (AMD EPYC, Intel Xeon)."]}